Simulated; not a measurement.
{"series": "Core levels of the products of the adsorption of the compounds MCl5 on bare C54-TiSi₂(001)", "what_changes": "the central atom M", "about": "These values are gathered from the members' own records, and the series may have further members that aren't given here. A pair of members is compared in the methods that have both. The methods disagree on it if two put it in opposite orders, each by more than any stated margin, and it's otherwise too close to tell if one is within that margin. Signs are counted likewise. A percentage is null where the mean size is within the margin. Agreement between methods doesn't show that they're right.", "quantities": [{"quantity": "Cl 2p3/2 binding energy from the Fermi level, in eV", "methods_and_checks": ["Plane-wave PAW DFT in VASP 6.6.1, as the difference of total energies with and without a core hole, corrected on a surface for the hole's periodic images. Each functional takes the same structure, which r²SCAN+rVV10 in our DFT code relaxed, mostly from a learned potential's proposal. Each element's binding energies are tied to one measured line, so the functionals' agreement on their size shows little, and it's their changes between members that test them. The runs have a frozen core, and on our test molecules r²SCAN's 2p shifts of Al, Si, P and S were on average 6 to 7% larger than all-electron PySCF's, by up to 0.6 eV, and some metals' were off by as large a share or more. A small shift whose initial- and final-state parts nearly cancel can be off by a larger one. A member with unlike atoms of an element gives the sort that its note names. Unless the quantity names an element, that atom can be of another element from one member to the next, as the one that binds comes first. Outside metals each face has its own zero, its vacuum level, so a change of binding energy between faces includes that of their potentials, and spectra wouldn't show it as it stands. Members can differ in their site and coverage, and their own records have the known errors."], "members": [{"member": "MoCl5", "note": "2p3/2 of Cl, bonded to Ti of the surface; its sort is unchecked against measurements", "r²SCAN": 197.89, "RPBE": 197.92, "PBEsol": 197.96}, {"member": "TaCl5", "note": "2p3/2 of Cl, bonded to Ti of the surface; its sort is unchecked against measurements", "r²SCAN": 198.06, "RPBE": 198.09, "PBEsol": 198.13}, {"member": "WCl5", "note": "2p3/2 of Cl, bonded to Ti of the surface; its sort is unchecked against measurements", "r²SCAN": 198.05, "RPBE": 198.09, "PBEsol": 198.13}], "agreement": {"margin": 0.1, "all methods": {"on_each_member's_sign": {"agree": 3, "disagree": 0}, "on_each_pair's_order": {"agree": 2, "disagree": 0, "too_close_to_tell": 1}}, "RPBE against r²SCAN": {"on_each_member's_sign": {"agree": 3, "disagree": 0}, "on_each_pair's_order": {"agree": 2, "disagree": 0, "too_close_to_tell": 1}, "mean_difference": 0.0333, "mean_absolute_difference_as_percent_of_the_mean_size": 0.0, "mean_absolute_difference_in_changes_between_members_as_percent_of_their_mean_size": 5.9}, "PBEsol against r²SCAN": {"on_each_member's_sign": {"agree": 3, "disagree": 0}, "on_each_pair's_order": {"agree": 2, "disagree": 0, "too_close_to_tell": 1}, "mean_difference": 0.0733, "mean_absolute_difference_as_percent_of_the_mean_size": 0.0, "mean_absolute_difference_in_changes_between_members_as_percent_of_their_mean_size": 5.9}}}, {"quantity": "shift from the substrate's own line, of a surface atom that the species has changed, in eV", "methods_and_checks": ["Plane-wave PAW DFT in VASP 6.6.1, as the difference of total energies with and without a core hole, corrected on a surface for the hole's periodic images. Each functional takes the same structure, which r²SCAN+rVV10 in our DFT code relaxed, mostly from a learned potential's proposal. Each element's binding energies are tied to one measured line, so the functionals' agreement on their size shows little, and it's their changes between members that test them. The runs have a frozen core, and on our test molecules r²SCAN's 2p shifts of Al, Si, P and S were on average 6 to 7% larger than all-electron PySCF's, by up to 0.6 eV, and some metals' were off by as large a share or more. A small shift whose initial- and final-state parts nearly cancel can be off by a larger one. A member with unlike atoms of an element gives the sort that its note names. Unless the quantity names an element, that atom can be of another element from one member to the next, as the one that binds comes first. Outside metals each face has its own zero, its vacuum level, so a change of binding energy between faces includes that of their potentials, and spectra wouldn't show it as it stands. Members can differ in their site and coverage, and their own records have the known errors."], "members": [{"note": "2p3/2 of surface Ti bonded to 8 Si, and to Cl of the species; its own record has a doubt; its sort is unchecked against measurements", "RPBE": 0.84, "PBEsol": 0.84}, {"note": "2p3/2 of surface Ti bonded to 8 Si, and to Cl of the species; its sort is unchecked against measurements", "r²SCAN": 0.61, "RPBE": 0.55, "PBEsol": 0.55}]}]}